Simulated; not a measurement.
{"formula": "GaAlO3", "space_group": "R32", "property": "self-trapping of a carrier as a small polaron", "of": {"carrier": "electron"}, "method": {"name": "r²SCAN supercell at one k-point, searched from several distortions in PBEsol, with the carrier's self-interaction avoided by taking its energy from an orbital of the distorted, neutral cell and its forces from a run with a twentieth of it, and corrected for the cell's size", "program": "VASP 6.6.1, with our DFT code for the permittivities, and pydefect 0.10.1 for the correction", "known_error": "In 34 cases in oxides and halides, of which only three were free holes, it agreed with measurement on whether a carrier traps itself."}, "notes": ["The supercell has 80 atoms, and its images lie 9.8 Å apart. In that cell, at one mean-value k-point, away from Γ, VASP relaxed two starting distortions with PBEsol, and then with r²SCAN the lowest that stayed localised. In r²SCAN, at that k-point, the undistorted cell's lowest empty orbital is 51% on O, 41% on Ga and 8% on Al, counting only what lies within spheres about the atoms, which would miss much of it if it is s-like. The electron's level is the energy of the lowest empty orbital of the distorted, neutral cell.", "A starting distortion around a single atom was calculated for Ga, and for no other element.", "The remaining notes are on the crystal's structure and ground state.", "The gap in r²SCAN is typically 20 to 30% too narrow, by our tests."], "values": {"trapping_energy_eV": 0.0}, "structure": {"cell": {"a": 4.876, "c": 13.212}, "sites": [["Ga", "6c", 0, 0, 0.1043], ["Al", "6c", 0, 0, 0.3971], ["O", "9d", 0.3165, 0, 0], ["O", "9e", 0.7055, 0, 0.5]], "relaxed_in": "r²SCAN", "starting_structure": "an ordered model of a disordered alloy, made by putting other elements into a structure from the Materials Project or the Crystallography Open Database and relaxing it with the learned potential PET-OMat"}, "ground_state": {"method": "r²SCAN", "program": "our DFT code", "energy_above_hull_meV_per_atom": 20, "magnetic_order": "none"}, "notes_on_the_results": {"notes": ["A localised electron is only metastable, and costs 0.54 eV more than a free one at the conduction-band bottom. So the trapping energy is given as 0. Its level lies 1.14 eV below that edge, and the distortion costs 1.68 eV.", "45% of its orbital is on one Ga, with 26% in all on three O nearby. The Ga's 6 bonds to O, of 1.92 to 2.07 Å, lengthen by between 0.08 and 0.24 Å. The Ga moves 0.20 Å relative to those neighbours.", "These energies already include pydefect's correction for the cell's small size, mostly for the ions' polarisation beyond it. It lowers the electron's energy by 0.42 eV and deepens its level by 0.89 eV, but those parts depend on the supercell, and only the totals belong to the crystal. The correction uses a high-frequency permittivity of 3.4 to 3.5 by axis, and a static permittivity of 10.7 to 14.9 by axis."]}, "run_times": {"this_property": ["Our DFT code, r²SCAN single point (10 atoms, 100 k-points): 5 s on 4 vCPUs (AMD EPYC).", "Our DFT code, r²SCAN DFPT Γ-point phonons, permittivity and Born charges with their ground state (10 atoms, 100 k-points, further k-points of its own for the field's response): 11 s on 16 vCPUs (AMD EPYC).", "pydefect, finite-size charge corrections, 3 runs: 3 s each on 4 vCPUs (AMD EPYC), summing to 9 s."]}}